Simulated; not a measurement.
{"formula": "SrYAl6", "space_group": "Pmm2", "property": "optical response and colour of a metal", "method": {"name": "r²SCAN", "program": "dft", "known_error": "In our tests on 21 metals, its reflectance near 633 nm missed the measured one by 4 percentage points in the median, but by 19 to 28 in copper, TiN and AuAl₂, and in an earlier test by 38 in VN."}, "notes": ["The spectrum is that of independent particles, without local fields or spin–orbit coupling. The free electrons' damping isn't calculated, but taken as 0.1 eV. The transitions between bands are smeared by 0.1 eV, and their lifetimes, which would smooth peaks and dips, are left out.", "A reflectance is a flat surface's at normal incidence, and the colour is that of its mirror reflection in daylight. They and ε are means over polarisations. The film is free-standing and has that mean ε, and the sunlight is AM1.5G. The sphere is far smaller than the wavelength, and a value for a range is a mean over photon energy.", "The lowest plasmon is taken as the first energy at which ε₁ rises through zero with an ε₂ under 2, or under 5 if that zero is sharp. The strongest peak of energy loss can lie far higher. Over 8 eV ε₁ often grazes zero, so the plasmon can be many eV wide, and another zero could have counted. Its energy hasn't been tested against measurement."], "values": {"unscreened_plasma_energy_of_free_electrons_eV": 4.01, "least_unscreened_plasma_energy_over_polarisations_eV": 3.18, "polarisation_of_plasmon_and_onset": "along a", "lowest_plasmon_eV": 13.44, "interband_onset_eV": null, "reflectance_percent": {"450 nm": 64, "550 nm": 65, "633 nm": 65, "650 nm": 64}, "permittivity_at_633_nm": {"ε1": -7.3, "ε2": 30}, "interband_ε2": {"0.5 eV": 85, "0.75 eV": 43, "1 eV": 36, "1.25 eV": 37, "1.5 eV": 37, "2 eV": 30, "3 eV": 16, "5 eV": 5.3}, "plasmonic_quality_−ε1/ε2_at_633_nm": 0.24, "colour_CIELAB": {"L*": 84, "a*": 0, "b*": 1, "C*": 1}, "sunlight_absorbed_by_an_opaque_piece_percent": 35, "daylight_through_a_10_nm_film_percent": 16, "width_of_hyperbolic_range_eV": 0.0, "absorption_of_a_small_sphere_in_water_um2_per_um3": {"400 to 700 nm": 11, "700 to 1350 nm": 3.7}, "mean_interband_ε2_from_800_to_2500_nm": 43}, "structure": {"cell": {"a": 4.492, "b": 6.178, "c": 6.169}, "sites": [["Sr", "1a", 0, 0, 0], ["Y", "1d", 0.5, 0.5, 0.2236], ["Al", "1b", 0, 0.5, 0.8583], ["Al", "1c", 0.5, 0, 0.4047], ["Al", "2g", 0, 0.2568, 0.4807], ["Al", "2h", 0.5, 0.2803, 0.7404]], "relaxed_in": "r²SCAN", "starting_structure": "a calculated one from the Alexandria database"}, "ground_state": {"method": "r²SCAN", "program": "dft", "energy_above_hull_meV_per_atom": 100, "magnetic_order": "none"}, "notes_on_the_results": {"notes": ["The free electrons' plasma energy is 4.01 eV (4.6 along a, 4.2 along b and 3.2 along c). The plasmon is given for light polarised along a, where the crystal conducts best. With the transitions between bands, the lowest plasmon lies at 13.44 eV, where that polarisation's ε₁ rises through zero and ε₂, with the free electrons' part, is 0.14.", "For light polarised along a, the ε₂ of the transitions between bands is already over 1 at 0.3 eV, the lowest energy that is looked at, so no onset is given. A clear window, in which it stays under 1 just above the plasmon, is looked for only where the plasmon lies under 5 eV.", "At 633 nm, by axis, ε is −11 + 33i along a, −16 + 32i along b and 5.6 + 26i along c. Depending on the polarisation, it reflects 68% along a, 71% along b and 55% along c, a contrast of 16 points.", "The absorption of a small sphere of it in water has no strong, clear peak between 0.5 and 5 eV, but rises to 76 μm² per μm³ by 5 eV. The sphere's plasmon needs ε₁ near −3.5 and a small ε₂.", "From 0.55 eV to 2.55 eV, ε₁ is negative for one polarisation and positive for another. But to count as hyperbolic it has to be larger in size than ε₂ in both, and no such range is 0.05 eV wide. Within that stretch it comes nearest at 0.96 eV, where ε is −34 + 45i along a, 4.8 + 36i along b and 14 + 33i along c."]}, "run_times": {"this_property": ["r²SCAN single point with independent-particle optics (8 atoms, 350 k-points, 175-point k-mesh for the optics, 80 bands, k·p interpolation between the k-points): 84 s on 4 vCPUs (Intel Xeon)."]}}